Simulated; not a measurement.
{"formula": "RbBSe3", "space_group": "P2_1/c", "property": "electric field gradients and quadrupole couplings", "method": {"name": "r²SCAN+rVV10", "program": "dft", "known_error": "In our tests on 74 crystals, 83 quadrupole couplings of various elements lay typically 10% from the measured ones, and within 25% four times in five, though small ones can be far off."}, "notes": ["The gradients are for atoms at rest. Vzz is the tensor's principal value of largest size. A coupling is the size of eQVzz/h, for the isotope's tabulated quadrupole moment Q (Stone, IAEA, INDC(NDS)-0833, 2021). A site's number counts its element's sites in the structure's order.", "The remaining notes are on the crystal's structure and ground state.", "The gap in r²SCAN+rVV10 is typically 20 to 30% too narrow, by our tests."], "caution": "Some of these results are doubtful; see the notes after them.", "structure": {"cell": {"a": 7.211, "b": 12.312, "c": 6.169, "beta": 105.11}, "sites": [["Rb", "4e", 0.2437, 0.0764, 0.2948], ["B", "4e", 0.1982, 0.7294, 0.1789], ["Se", "4e", 0.0353, 0.6921, 0.8633], ["Se", "4e", 0.2969, 0.5872, 0.3384], ["Se", "4e", 0.4427, 0.6805, 0.6767]], "relaxed_in": "r²SCAN+rVV10", "starting_structure": "a measured one from the Crystallography Open Database"}, "values": {"sites": {"Rb": {"Vzz_1e21_V_per_m2": 2.72, "asymmetry": 0.65, "isotope": "87Rb", "quadrupole_coupling_size_MHz": 8.78, "highest_NQR_line_MHz": 4.69}, "B": {"Vzz_1e21_V_per_m2": -0.32, "asymmetry": 0.16, "Vzz_axis": "at 25° to its shortest bond (to Se)", "isotope": "11B", "quadrupole_coupling_size_MHz": 0.316, "highest_NQR_line_MHz": 0.159}, "Se1": {"Vzz_1e21_V_per_m2": -30.2, "asymmetry": 0.7}, "Se2": {"Vzz_1e21_V_per_m2": 49.4, "asymmetry": 0.89}, "Se3": {"Vzz_1e21_V_per_m2": 51.0, "asymmetry": 0.9}}}, "ground_state": {"method": "r²SCAN+rVV10", "program": "dft", "energy_above_hull_meV_per_atom": 0, "magnetic_order": "none"}, "notes_on_the_results": {"notes": ["By Löwdin's projections, B's p orbital along the axis of Vzz holds 0.80 electrons, and the two across it 0.78 each on average. These counts move charge from anions to cations, so they compare only between sites with like neighbours, and to about 0.03 electron. In our tests an imbalance of under 0.2 electron followed the gradient poorly.", "Where the asymmetry is near 1, Vzz's sign and axis say little."]}, "run_times": {"this_property": ["r²SCAN+rVV10 single point with electric field gradients (20 atoms, 90 k-points): 17 s on 16 vCPUs (AMD EPYC).", "r²SCAN+rVV10 single point (20 atoms, 90 k-points): 32 s on 16 vCPUs (AMD EPYC).", "Together these used 13 vCPU-minutes."]}}